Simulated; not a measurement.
{"formula": "Ca6AuBi5", "space_group": "Cmmm", "property": "electric field gradients and quadrupole couplings", "method": {"name": "r²SCAN+rVV10", "program": "dft", "known_error": "These runs use's own PAW data, which differ from the ground state's."}, "notes": ["Spin–orbit coupling is left out, which can move the gradients at and beside Au and Bi. In our tests it moved some heavy elements' by next to nothing, and Bi's in Bi₂Se₃ by over half."], "caution": "Some of these results are doubtful; see the notes after them.", "values": {"sites": {"Ca1": {"Vzz_1e21_V_per_m2": -0.63, "asymmetry": 0.38, "isotope": "43Ca", "quadrupole_coupling_size_MHz": 0.62, "highest_NQR_line_MHz": 0.131}, "Ca2": {"Vzz_1e21_V_per_m2": -0.47, "asymmetry": 0.54, "isotope": "43Ca", "quadrupole_coupling_size_MHz": 0.466, "highest_NQR_line_MHz": 0.097}, "Au": {"Vzz_1e21_V_per_m2": 3.92, "asymmetry": 0.84, "isotope": "197Au", "quadrupole_coupling_size_MHz": 51.8, "highest_NQR_line_MHz": 28.8}, "Bi1": {"Vzz_1e21_V_per_m2": -13.3, "asymmetry": 0.26, "Vzz_axis": "along c", "isotope": "209Bi", "quadrupole_coupling_size_MHz": 136, "highest_NQR_line_MHz": 22.5}, "Bi2": {"Vzz_1e21_V_per_m2": 49.9, "asymmetry": 0.02, "Vzz_axis": "along c", "isotope": "209Bi", "quadrupole_coupling_size_MHz": 509, "highest_NQR_line_MHz": 84.9}, "Bi3": {"Vzz_1e21_V_per_m2": 21.6, "asymmetry": 0.05, "Vzz_axis": "along c (towards a neighbouring Bi)", "isotope": "209Bi", "quadrupole_coupling_size_MHz": 221, "highest_NQR_line_MHz": 36.8}}}, "structure": {"cell": {"a": 5.589, "b": 16.778, "c": 7.481}, "sites": [["Ca", "4k", 0, 0, 0.2436], ["Ca", "8n", 0, 0.3393, 0.2411], ["Au", "2b", 0.5, 0, 0], ["Bi", "2c", 0.5, 0, 0.5], ["Bi", "4i", 0, 0.1622, 0], ["Bi", "4j", 0, 0.1692, 0.5]], "relaxed_in": "r²SCAN+rVV10", "starting_structure": "a calculated one from the Alexandria database"}, "ground_state": {"method": "r²SCAN+rVV10", "program": "dft", "energy_above_hull_meV_per_atom": 116, "magnetic_order": "none"}, "notes_on_the_results": {"notes": ["The gradients are for atoms at rest. Vzz is the tensor's principal value of largest size. A coupling is the size of eQVzz/h, for the isotope's tabulated quadrupole moment Q (Stone, IAEA, INDC(NDS)-0833, 2021, and for Bi arXiv:2503.19488). A site's number counts its element's sites in the structure's order.", "By Löwdin's projections in the DFT code, Bi1's p orbital along the axis of Vzz holds 1.39 electrons, and the two across it 1.28 each on average; Bi2's p orbital along the axis of Vzz holds 1.16 electrons, and the two across it 1.39 each on average; Bi3's p orbital along the axis of Vzz holds 1.19 electrons, and the two across it 1.28 each on average. These counts move charge from anions to cations, so they compare only between sites with like neighbours, and to about 0.03 electron. In our tests such counts followed large changes of a gradient, but not always those of about 10%.", "The gradient at Au is less sure than the known error says. Those of linear gold(I) were 11 to 38% too small, and those of square-planar gold(III) up to 1.9 mm/s off, most of all where the measured one is near zero.", "At Ca1, Ca2 and Au, a coarser mesh of k-points may change the gradient by up to a quarter, or by 0.04 × 10²¹ V/m² where it is small.", "Where the asymmetry is near 1, Vzz's sign and axis say little."]}, "run_times": {"this_property": ["r²SCAN+rVV10 single point with electric field gradients (12 atoms, 540 k-points): 3.6 min on 4 vCPUs (Intel Xeon).", "r²SCAN+rVV10 single point with electric field gradients on a coarser k-mesh as a check (12 atoms, 270 k-points): 28 s on 4 vCPUs (Intel Xeon).", "r²SCAN+rVV10 single point (12 atoms, 270 k-points): 23 s on 16 vCPUs (Intel Xeon).", "Together these used 22 vCPU-minutes."]}}